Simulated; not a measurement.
{"formula": "La3MgIn12", "space_group": "P4/mmm", "property": "orbital make-up of the electronic states", "method": {"name": "r²SCAN, with Löwdin's projections of the states", "program": "our DFT code", "known_error": "In our tests on 61 crystals, our DFT code and VASP agreed within 0.05 eV on a centre and 1 point on a share nine times in ten, but another choice of orbitals often changes a share by 10 to 60% of itself, and typically moves a centre by 0.1 eV, or by 0.3 for an early metal's d and 0.7 for a metal's p."}, "notes": ["Our DFT code projects the states on free atoms' orbitals, made orthogonal by Löwdin's method, and our own script averages over energy, so counts and shares are approximate.", "A shell's centre is the mean energy of the middle 80% of its filled states, over all its element's atoms, and its marks are the means around their 10% and 90% points. Its count includes its share of the bonds, so a formally empty shell has one too.", "Energies are from the Fermi level, and states are counted down to −12 eV, or −17 for La 5d, In 5s and In 5p. A shell may have gaps between its marks, so its centre is a mean and needn't be a level. Weight in a distant band can pull a mark far out, and the centre too.", "Densities of states are of both spins, and are converged to about 5%, except beside narrow peaks and in dips. Those at the Fermi level are averaged over about 0.1 eV, so beside a steep edge they take in its tail.", "The rest of the states lies in shells that aren't named, such as most elements' outer s, or in no orbital, as between the atoms. Most metals' empty p shells aren't projected on, so their neighbours' counts and shares take in part of that weight.", "The d shell of La is wide enough to take in part of the neighbours' states, so its weight in the filled states and at the Fermi level can be too high.", "The f shell of La is empty in the free atom, so its count is mixed in from other states, and its weight in the filled states and at the Fermi level depends much on the projection.", "These states are calculated without spin–orbit coupling, which would split In 5p."], "values": {"filled_shells": {"La 5d": {"electrons_per_atom": 2.5, "centre_eV": -2.11, "lower_mark_eV": -5.6, "upper_mark_eV": -0.4}, "La 4f": {"electrons_per_atom": 0.1, "centre_eV": -1.16, "lower_mark_eV": -3.8, "upper_mark_eV": -0.1}, "In 5s": {"electrons_per_atom": 1.2, "centre_eV": -5.12, "lower_mark_eV": -7.9, "upper_mark_eV": -1.8}, "In 5p": {"electrons_per_atom": 1.9, "centre_eV": -2.77, "lower_mark_eV": -6.9, "upper_mark_eV": -0.6}}, "states_at_the_fermi_level_per_eV_per_atom": 0.43, "mean_states_per_eV_per_atom_in_ranges_from_the_fermi_level": {"−1.5 to 0 eV": 0.56, "−0.3 to 0 eV": 0.41, "0 to 0.3 eV": 0.38, "0 to 1.5 eV": 0.53}, "shares_at_the_fermi_level_percent": {"In 5p": 50, "La 5d": 24, "In 5s": 17, "La 4f": 6, "the rest": 4}, "states_at_the_fermi_level_per_eV_per_atom_of_its_element": {"La 5d": 0.54, "La 4f": 0.13, "In 5s": 0.096, "In 5p": 0.29}}, "structure": {"cell": {"a": 4.734, "c": 18.842}, "sites": [["La", "1a", 0, 0, 0], ["La", "2g", 0, 0, 0.2589], ["Mg", "1b", 0, 0, 0.5], ["In", "1c", 0.5, 0.5, 0], ["In", "1d", 0.5, 0.5, 0.5], ["In", "2h", 0.5, 0.5, 0.2437], ["In", "4i", 0, 0.5, 0.1282], ["In", "4i", 0, 0.5, 0.3871]], "relaxed_in": "r²SCAN", "starting_structure": "a calculated one from the Alexandria database"}, "ground_state": {"method": "r²SCAN", "program": "our DFT code", "energy_above_hull_meV_per_atom": 14, "magnetic_order": "none"}, "notes_on_the_results": {"notes": ["Within 1.5 eV of the Fermi level the density of states, per eV and atom and averaged over about 0.1 eV, is highest (0.75) at −1.40 eV. It stays above half of that from −2.33 to +0.13 eV, which reaches beyond those 1.5 eV. Within 1.5 eV of the Fermi level it is lowest (0.37) at +0.20 eV."]}, "run_times": {"this_property": ["Our DFT code, r²SCAN single point with density of states (16 atoms, 192 k-points, 784-point k-mesh for the density of states): 40 s on 16 vCPUs (AMD EPYC)."]}}